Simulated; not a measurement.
{"layers_of": "HCOO", "formula": "CHO2", "series": "Only the coverage changes.", "face": "Ir(211)", "about": "Part of a network of reactions for the thermal atomic layer deposition of Ir on itself. The slab was cut from the crystal at rev-vdW-DF2's lattice (a = 3.859 Å), and is 8.5 Å thick, with its lowest 50% of atoms held. It has (111) terraces three atoms wide, between (100) steps. In rev-vdW-DF2's tests of this slab with Cl, CO and an adatom, a finer k-mesh than the energies' moved an energy of adsorption by up to 0.008 eV (0.4%), a wider cell (where the site was the same) by 0.009 eV (0.5%), and more held layers by 0.02 eV (1.2%), where the percentages are of those energies' mean size.", "method": "Plane-wave PAW DFT in our DFT code. rev-vdW-DF2 made the structures and vibrations, from starts that learned potentials proposed, and r²SCAN+rVV10, optB88-vdW and RPBE are single points on those structures. optB88-vdW is close kin to rev-vdW-DF2, so their agreement shows little. RPBE has no dispersion, so it binds large fragments too weakly, to the slab and to each other. A star marks what is adsorbed. Energies are electronic, with no zero-point energy unless they say so. PET-MAD ran with D3 dispersion. The slab is Ir72, with its lowest 36 atoms held, in a cell of 1.09 nm² by 25 Å, with a dipole correction. Its k-mesh is 2×2 shifted for structures and 3×3 shifted for energies, which are extrapolated from a Gaussian smearing of 0.2 eV. Each energy had a search for lower electronic states. rev-vdW-DF2's also tested for a magnet, and the other methods have spin only where it found one. Each layer is the lowest that was found with every copy whole and touching the slab, and with no atom of the slab over about 1.8 Å from its site. It has to repeat with the cell, so an order that doesn't fit is missed. Copies may not come within bonding distance, of about 1.25 single bonds, except by metal, Si or B atoms, or as bare P. Nothing here tests a layer against breaking up, or against a compound of the film.", "known_errors": ["Against 9 binding energies of H, O and small molecules on Ru, Rh and Ir, derived from measurements, the mean absolute error was 0.33 eV (29% of the mean size) in rev-vdW-DF2, 0.49 (43%) in r²SCAN+rVV10, 0.33 (29%) in optB88-vdW and 0.29 (25%) in RPBE. In rev-vdW-DF2, all of them were too strong. RPBE's error is mostly that of NH₃ and two alkanes, which it binds too weakly or not at all. In rev-vdW-DF2, 7 differences between them of over 0.2 eV (0.61 on average) were 25% off, and 100% had the right sign. So rev-vdW-DF2 missed our pass mark (0.2 eV and 25%, with differences under 50% off and 85% right in sign). Trends between faces are barely tested. No measured case had a halogen, a precursor or a large ligand, or was on Mo or a compound.", "Against the 7 densest layers seen in vacuum on Ru and Rh, the mean absolute error was 0.10 of a layer (17% of the mean size) in rev-vdW-DF2, 0.14 (23%) in r²SCAN+rVV10, 0.10 (17%) in optB88-vdW and 0.08 (14%) in RPBE. Ours end where one more molecule binds by under 30 kT, partly at assumed temperatures, and Cl's and Br's were 56% and 31% too dense in rev-vdW-DF2, though slow sticking may limit the measured ones. Against 2 measured falls of binding with coverage on Ru, the mean absolute error was 0.18 eV (41% of the mean size) in rev-vdW-DF2, 0.15 (34%) in r²SCAN+rVV10, 0.18 (40%) in optB88-vdW and 0.07 (16%) in RPBE. So rev-vdW-DF2 met our pass mark (20% in the layers, and 0.2 eV and 50% in the falls). No measured case was of a large ligand, or on Mo or a compound.", "For 42 random fragments and faces, a search twice as long from another seed differed by 0.010 eV a copy on average over 216 counts (4% of their mean change with coverage), and 0.24 at worst, where no atom of the slab had moved by over 0.8 Å. Where one had, it was 0.037 eV a copy on average over 69 counts (11% of their mean change with coverage), and 0.23 at worst.", "In 54 random cases with no spin in the narrower cells, VASP's r²SCAN+rVV10 gave the changes in a copy's mean energy with coverage within 0.011 eV of this program's on average (2.4% of their mean size), and 0.05 eV at worst."], "search": "At each count the learned potential PET-MAD began 64 to 96 relaxations, of ordered and random arrangements and of changes to the lowest. Another learned potential also ranked the lowest, with short anneals. DFT relaxed up to 4 of each count, and a lower one may exist.", "reaction": "2 H2O(g) + CH4(g) → HCOO* + 3.5 H2(g)", "how_to_read": "A further copy's energy is the mean for those added since the row before. Structures have z from the clean slab's highest atom, and leave out H. Distances between copies leave out H. Only the last listed copy vibrates, with everything else still, and it needn't be a typical one.", "clean_face_in_rev-vdW-DF2": {"sides_Å": [[10.57, 0.0], [-2.11, 10.35]], "repeats_of_its_smallest_cell": 6, "work_function_eV": 5.53, "highest_atoms_Å": "Ir 5.99 0.87 -2.24; Ir 5.99 9.50 -2.24; Ir 3.88 2.59 -2.25; Ir 8.11 7.77 -2.24; Ir -0.35 6.05 -2.25; Ir 1.77 4.32 -2.24; Ir 0.00 8.63 -1.35; Ir 2.11 6.90 -1.35; Ir 0.00 0.00 -1.35; Ir 4.23 5.18 -1.35; Ir 6.34 3.45 -1.35; Ir 8.45 1.72 -1.35; Ir 2.45 9.48 -0.72; Ir 4.57 7.75 -0.72; Ir 2.45 0.85 -0.72; Ir 6.68 6.03 -0.72; Ir 8.79 4.30 -0.72; Ir 0.34 2.57 -0.72; Ir 4.87 1.65 0.00; Ir 6.98 -0.08 0.00; Ir 2.76 3.38 0.00; Ir 6.98 8.55 0.00; Ir -1.47 6.83 0.00; Ir 0.64 5.10 0.00"}, "layers": [{"copies": 1, "per_nm²": 0.9, "each_further_copy_eV": {"rev-vdW-DF2": 0.42, "r²SCAN+rVV10": 0.46, "optB88-vdW": 0.32, "RPBE": 1.18, "range": "0.86 eV, 145% of their mean size (0.14 eV without RPBE)", "signs": "agree"}, "in_rev-vdW-DF2": {"copies_by_their_bonds": {"O to 1 Ir (×2)": 1}, "bonds_to_the_slab_Å": {"O–Ir": "2.06"}, "mean_bader_charge_e": -0.5, "work_function_eV": 5.11, "largest_move_of_a_slab_atom_Å": 0.06, "the_last_copy's_wavenumbers_cm-1": "54 125 145 335 354 393 742 944 1285 1324 1474 2991", "structure_Å": "O 3.14 12.11 2.07; C 4.07 11.46 2.62; O 4.90 10.67 2.07"}}, {"copies": 3, "per_nm²": 2.7, "each_further_copy_eV": {"rev-vdW-DF2": 0.43, "r²SCAN+rVV10": 0.47, "optB88-vdW": 0.32, "RPBE": 1.22, "range": "0.90 eV, 148% of their mean size (0.15 eV without RPBE)", "signs": "agree"}, "mean_of_all_copies_eV": {"rev-vdW-DF2": 0.43, "r²SCAN+rVV10": 0.47, "optB88-vdW": 0.32, "RPBE": 1.2}, "in_rev-vdW-DF2": {"copies_by_their_bonds": {"O to 1 Ir (×2)": 3}, "bonds_to_the_slab_Å": {"O–Ir": "2.06"}, "to_the_nearest_other_copy_Å": "3.18", "mean_bader_charge_e": -0.5, "work_function_eV": 4.45, "largest_move_of_a_slab_atom_Å": 0.06, "the_last_copy's_wavenumbers_cm-1": "52 127 152 334 353 392 743 938 1285 1322 1481 2982", "structure_Å": "O 1.00 5.18 2.07; C 1.92 4.51 2.63; O 2.76 3.74 2.07; O 7.34 8.63 2.07; C 8.27 7.97 2.63; O 9.11 7.20 2.07; O 5.23 1.74 2.07; C 6.16 1.07 2.63; O 7.00 0.30 2.07"}}, {"copies": 4, "per_nm²": 3.7, "each_further_copy_eV": {"rev-vdW-DF2": 1.17, "r²SCAN+rVV10": 1.21, "optB88-vdW": 1.0, "RPBE": 2.24, "range": "1.24 eV, 88% of their mean size (0.21 eV without RPBE)", "signs": "agree"}, "mean_of_all_copies_eV": {"rev-vdW-DF2": 0.61, "r²SCAN+rVV10": 0.65, "optB88-vdW": 0.49, "RPBE": 1.46}, "in_rev-vdW-DF2": {"copies_by_their_bonds": {"O to 1 Ir (×2)": 4}, "bonds_to_the_slab_Å": {"O–Ir": "2.06 to 2.13"}, "to_the_nearest_other_copy_Å": "3.17 to 3.18", "mean_bader_charge_e": -0.51, "work_function_eV": 4.32, "largest_move_of_a_slab_atom_Å": 0.14, "the_last_copy's_wavenumbers_cm-1": "70 140 154 334 353 392 742 936 1284 1324 1483 2977", "structure_Å": "O 2.24 0.24 1.35; C 3.01 -0.63 1.87; O 3.99 -1.24 1.35; O 0.66 5.47 2.07; C -0.16 6.26 2.63; O -1.07 6.95 2.07; O 6.97 8.88 2.09; C 6.12 9.64 2.64; O 5.21 10.32 2.08; O 4.82 1.96 2.08; C 3.95 2.69 2.64; O 3.05 3.39 2.09"}}, {"copies": 5, "per_nm²": 4.6, "each_further_copy_eV": {"rev-vdW-DF2": 1.12, "r²SCAN+rVV10": 1.16, "optB88-vdW": 0.95, "RPBE": 2.21, "range": "1.26 eV, 93% of their mean size (0.21 eV without RPBE)", "signs": "agree"}, "mean_of_all_copies_eV": {"rev-vdW-DF2": 0.71, "r²SCAN+rVV10": 0.75, "optB88-vdW": 0.58, "RPBE": 1.61}, "in_rev-vdW-DF2": {"copies_by_their_bonds": {"O to 1 Ir (×2)": 5}, "bonds_to_the_slab_Å": {"O–Ir": "2.06 to 2.13"}, "to_the_nearest_other_copy_Å": "3.16 to 3.17", "mean_bader_charge_e": -0.51, "work_function_eV": 4.18, "largest_move_of_a_slab_atom_Å": 0.15, "the_last_copy's_wavenumbers_cm-1": "71 142 155 335 352 393 743 933 1282 1324 1484 2972", "structure_Å": "O 2.24 0.23 1.34; C 3.00 -0.64 1.86; O 3.99 -1.24 1.34; O 8.58 3.69 1.35; C 9.35 2.82 1.86; O 10.33 2.22 1.33; O 0.59 5.41 2.09; C -0.26 6.15 2.65; O -1.15 6.87 2.09; O 6.97 8.88 2.09; C 6.14 9.66 2.65; O 5.24 10.36 2.09; O 4.81 1.93 2.09; C 3.93 2.65 2.65; O 3.04 3.37 2.09"}}, {"copies": 6, "per_nm²": 5.5, "each_further_copy_eV": {"rev-vdW-DF2": 1.07, "r²SCAN+rVV10": 1.1, "optB88-vdW": 0.9, "RPBE": 2.19, "range": "1.29 eV, 98% of their mean size (0.20 eV without RPBE)", "signs": "agree"}, "mean_of_all_copies_eV": {"rev-vdW-DF2": 0.77, "r²SCAN+rVV10": 0.81, "optB88-vdW": 0.63, "RPBE": 1.71}, "in_rev-vdW-DF2": {"copies_by_their_bonds": {"O to 1 Ir (×2)": 6}, "bonds_to_the_slab_Å": {"O–Ir": "2.07 to 2.12"}, "to_the_nearest_other_copy_Å": "3.16", "mean_bader_charge_e": -0.51, "work_function_eV": 4.04, "largest_move_of_a_slab_atom_Å": 0.15, "the_last_copy's_wavenumbers_cm-1": "70 141 154 336 349 390 743 932 1281 1325 1485 2968", "structure_Å": "O 4.35 7.14 1.34; C 5.12 6.26 1.85; O 6.11 5.66 1.33; O 2.24 0.23 1.34; C 3.00 -0.64 1.85; O 3.99 -1.24 1.33; O 8.58 3.68 1.34; C 9.34 2.81 1.85; O 10.33 2.21 1.33; O 0.59 5.39 2.10; C -0.28 6.13 2.66; O -1.15 6.85 2.10; O 6.93 8.84 2.10; C 6.06 9.58 2.66; O 5.19 10.31 2.10; O 4.81 1.93 2.10; C 3.95 2.67 2.66; O 3.07 3.40 2.10"}}, {"copies": 7, "per_nm²": 6.4, "each_further_copy_eV": {"rev-vdW-DF2": 2.53, "r²SCAN+rVV10": 2.42, "optB88-vdW": 2.38, "RPBE": 4.17, "range": "1.79 eV, 62% of their mean size (0.15 eV without RPBE)", "signs": "agree"}, "mean_of_all_copies_eV": {"rev-vdW-DF2": 1.03, "r²SCAN+rVV10": 1.04, "optB88-vdW": 0.88, "RPBE": 2.06}, "in_rev-vdW-DF2": {"copies_by_their_bonds": {"O to 1 Ir (×2)": 6, "O to 1 Ir; O to 2 Ir": 1}, "bonds_to_the_slab_Å": {"O–Ir": "2.06 to 2.25"}, "to_the_nearest_other_copy_Å": "2.50 to 3.13", "mean_bader_charge_e": -0.51, "work_function_eV": 3.85, "largest_move_of_a_slab_atom_Å": 0.18, "the_last_copy_is_bonded": "O to 1 Ir (×2)", "the_last_copy's_wavenumbers_cm-1": "124 181 187 300 336 348 763 943 1306 1326 1519 2935", "structure_Å": "O 0.74 4.70 2.18; C 1.75 4.15 2.70; O 2.75 3.63 2.11; O 5.16 1.64 2.09; C 6.03 0.90 2.64; O 6.91 0.18 2.08; O 0.11 1.97 1.33; C 0.94 1.20 1.87; O 1.94 0.61 1.37; O 8.65 5.92 2.02; C 8.37 4.70 2.17; O 8.35 3.79 1.30; O 9.76 8.13 1.69; C 8.86 8.68 2.39; O 7.67 8.96 2.03; O 1.85 6.84 0.77; C 1.85 7.80 1.60; O 2.11 9.00 1.34; O 6.02 5.58 1.29; C 5.12 6.26 1.85; O 4.45 7.22 1.37"}}, {"copies": 8, "per_nm²": 7.3, "each_further_copy_eV": {"rev-vdW-DF2": 2.13, "r²SCAN+rVV10": 2.19, "optB88-vdW": 1.95, "RPBE": 3.42, "range": "1.47 eV, 61% of their mean size (0.24 eV without RPBE)", "signs": "agree"}, "mean_of_all_copies_eV": {"rev-vdW-DF2": 1.16, "r²SCAN+rVV10": 1.19, "optB88-vdW": 1.02, "RPBE": 2.23}, "in_rev-vdW-DF2": {"copies_by_their_bonds": {"O to 1 Ir (×2)": 7, "O to 2 Ir": 1}, "bonds_to_the_slab_Å": {"O–Ir": "2.08 to 2.21"}, "to_the_nearest_other_copy_Å": "2.43 to 2.87", "mean_bader_charge_e": -0.49, "work_function_eV": 4.29, "largest_move_of_a_slab_atom_Å": 0.2, "the_last_copy_is_bonded": "O to 2 Ir", "the_last_copy's_wavenumbers_cm-1": "90 155 195 263 301 362 713 973 1055 1346 1679 2923", "structure_Å": "O 2.26 2.58 2.01; C 1.97 1.36 2.17; O 1.93 0.44 1.30; O 6.75 7.87 2.01; C 6.49 6.66 2.22; O 6.45 5.73 1.36; O -1.13 6.86 2.08; C -0.23 6.16 2.64; O 0.64 5.43 2.08; O 8.56 3.87 1.32; C 9.33 3.02 1.85; O 10.26 2.36 1.31; O 2.09 8.60 1.24; C 2.88 7.75 1.74; O 3.96 7.30 1.26; O 4.57 0.92 2.10; C 5.45 0.21 2.65; O 6.49 -0.27 2.12; O 3.87 4.46 1.62; C 4.95 3.97 2.07; O 5.68 3.07 1.57; O 8.98 -0.02 1.22; C 9.40 0.01 2.50; O 8.88 0.65 3.39"}}, {"copies": 9, "per_nm²": 8.2, "each_further_copy_eV": {"rev-vdW-DF2": 2.66, "r²SCAN+rVV10": 2.67, "optB88-vdW": 2.51, "RPBE": 4.08, "range": "1.57 eV, 53% of their mean size (0.16 eV without RPBE)", "signs": "agree"}, "mean_of_all_copies_eV": {"rev-vdW-DF2": 1.33, "r²SCAN+rVV10": 1.35, "optB88-vdW": 1.18, "RPBE": 2.43}, "in_rev-vdW-DF2": {"copies_by_their_bonds": {"O to 1 Ir (×2)": 6, "O to 1 Ir": 1, "O to 1 Ir; O to 2 Ir": 1, "O to 2 Ir": 1}, "bonds_to_the_slab_Å": {"O–Ir": "2.00 to 2.15"}, "to_the_nearest_other_copy_Å": "2.44 to 2.72", "mean_bader_charge_e": -0.48, "work_function_eV": 4.97, "largest_move_of_a_slab_atom_Å": 0.19, "the_last_copy_is_bonded": "O to 2 Ir", "the_last_copy's_wavenumbers_cm-1": "88 153 204 271 335 340 716 977 1044 1341 1680 2915", "structure_Å": "O 6.42 7.89 2.00; C 6.11 6.68 2.17; O 6.14 5.75 1.31; O 8.35 3.96 1.31; C 8.44 4.84 2.21; O 8.80 6.05 2.06; O 4.83 1.07 2.11; C 5.69 0.36 2.70; O 6.67 -0.25 2.19; O 2.32 2.81 2.01; C 2.16 1.57 2.22; O 2.18 0.63 1.39; O 1.22 5.67 1.93; C 0.97 5.07 3.08; O 1.44 5.47 4.14; O 2.11 8.77 1.26; C 2.83 7.86 1.77; O 3.81 7.26 1.24; O 8.37 1.42 0.67; C 9.26 1.63 1.56; O 10.38 2.15 1.32; O -2.44 9.64 1.59; C -1.38 9.13 2.08; O -0.66 8.21 1.60; O 4.66 3.53 1.13; C 4.84 3.89 2.42; O 5.73 3.49 3.13"}}, {"copies": 10, "per_nm²": 9.1, "each_further_copy_eV": {"rev-vdW-DF2": 3.3, "r²SCAN+rVV10": 3.17, "optB88-vdW": 3.19, "RPBE": 5.12, "range": "1.95 eV, 53% of their mean size (0.13 eV without RPBE)", "signs": "agree"}, "mean_of_all_copies_eV": {"rev-vdW-DF2": 1.53, "r²SCAN+rVV10": 1.53, "optB88-vdW": 1.38, "RPBE": 2.7}, "in_rev-vdW-DF2": {"copies_by_their_bonds": {"O to 1 Ir (×2)": 6, "O to 1 Ir; O to 2 Ir": 2, "O to 1 Ir": 2}, "bonds_to_the_slab_Å": {"O–Ir": "2.07 to 2.14"}, "to_the_nearest_other_copy_Å": "2.35 to 2.56", "mean_bader_charge_e": -0.48, "work_function_eV": 4.78, "largest_move_of_a_slab_atom_Å": 0.17, "the_last_copy_is_bonded": "O to 1 Ir (×2)", "the_last_copy's_wavenumbers_cm-1": "209 228 278 332 381 398 777 954 1318 1351 1545 2956", "structure_Å": "O 6.00 2.71 1.60; C 7.05 2.19 2.10; O 7.77 1.28 1.63; O -0.34 7.89 1.60; C 0.71 7.37 2.10; O 1.43 6.45 1.63; O 0.30 4.30 2.05; C -0.06 3.10 2.19; O -0.15 2.23 1.28; O 4.52 9.48 2.05; C 4.17 8.28 2.19; O 4.08 7.40 1.28; O -2.27 10.10 0.59; C -1.37 10.29 1.49; O -0.23 10.72 1.22; O 4.07 4.92 0.59; C 4.97 5.11 1.49; O 6.11 5.54 1.22; O 7.15 8.49 2.22; C 6.89 7.86 3.33; O 6.05 7.01 3.58; O 2.92 3.31 2.22; C 2.66 2.68 3.33; O 1.82 1.83 3.58; O 8.60 6.14 1.99; C 8.27 4.95 2.16; O 8.30 4.02 1.30; O 2.26 11.32 1.99; C 1.93 10.12 2.16; O 1.96 9.19 1.30"}}, {"copies": 12, "per_nm²": 11.0, "each_further_copy_eV": {"rev-vdW-DF2": 3.65, "r²SCAN+rVV10": 3.91, "optB88-vdW": 3.48, "RPBE": 4.69, "range": "1.21 eV, 31% of their mean size (0.43 eV without RPBE)", "signs": "agree"}, "mean_of_all_copies_eV": {"rev-vdW-DF2": 1.88, "r²SCAN+rVV10": 1.93, "optB88-vdW": 1.73, "RPBE": 3.03}, "in_rev-vdW-DF2": {"copies_by_their_bonds": {"O to 1 Ir": 7, "O to 1 Ir; O to 2 Ir": 4, "O to 1 Ir (×2)": 1}, "bonds_to_the_slab_Å": {"O–Ir": "1.99 to 2.15"}, "to_the_nearest_other_copy_Å": "2.16 to 2.62", "mean_bader_charge_e": -0.45, "work_function_eV": 6.56, "largest_move_of_a_slab_atom_Å": 0.2, "the_last_copy_is_bonded": "O to 1 Ir", "the_last_copy's_wavenumbers_cm-1": "92 134 183 213 247 308 728 991 1069 1350 1666 2958", "structure_Å": "O 3.95 4.95 0.58; C 3.90 5.90 1.48; O 4.20 7.08 1.20; O 10.25 -0.18 0.66; C 10.26 0.79 1.53; O 10.54 1.96 1.20; O 6.12 3.27 0.64; C 6.25 4.20 1.54; O 6.45 5.40 1.25; O -0.23 8.43 0.62; C -0.15 9.35 1.52; O 0.09 10.55 1.25; O 1.76 6.17 1.54; C 1.41 6.38 2.83; O 2.13 6.08 3.75; O 10.54 4.48 2.00; C 9.45 3.86 2.15; O 8.57 3.69 1.25; O 4.61 1.10 2.09; C 4.65 1.66 3.29; O 4.90 2.81 3.59; O 2.53 3.41 2.15; C 2.02 2.87 3.26; O 1.59 1.76 3.44; O 6.33 8.17 2.07; C 6.82 8.53 3.24; O 7.86 9.13 3.48; O 9.02 6.84 2.20; C 8.60 6.33 3.35; O 7.88 5.38 3.56; O 2.20 8.89 1.26; C 3.10 9.08 2.18; O 2.99 8.88 3.37; O 7.86 0.95 1.68; C 7.59 0.90 2.99; O 8.19 1.61 3.77"}}], "denser_layers": "With 13 copies PET-MAD's relaxations left no such layer: two copies came within bonding distance (32 starts). DFT didn't try that count. So the last row is where the search ended, and a real layer may saturate before or after it.", "unevenness": "In rev-vdW-DF2 these counts lie above patches of a thinner and a denser layer: 7 (0.20 eV a cell). Either the copies gather into islands, or the cell or the search missed a lower arrangement.", "whether_the_methods_agree_on_further_copies": {"margin_eV": 0.05, "on_each_member's_sign": {"agree": 10, "disagree": 0}, "on_each_pair's_order": {"agree": 39, "disagree": 2, "too_close_to_tell": 4}}, "run_times": ["a search for a fragment's layers with the learned potential PET-MAD (144 atoms): 4,978 s on 16 vCPUs (AMD EPYC).", "anneals by molecular dynamics, and relaxations with a learned potential, and not DFT, 10 runs (76 to 120 atoms): 28 to 130 s each on one shared H100.", "relaxations with a learned potential, and not DFT, 10 runs (76 to 120 atoms): 1 to 4 s each on one shared H100.", "rev-vdW-DF2 relaxation of a slab in our DFT code, 36 runs (72 to 120 atoms): 37 to 255 s each on 16 vCPUs (AMD EPYC, Intel Xeon).", "rev-vdW-DF2 single point on a slab in our DFT code, with a search for lower electronic states, 12 runs (72 to 120 atoms): 23 to 679 s each on 16 vCPUs (AMD EPYC).", "r²SCAN+rVV10 single point on a slab in our DFT code, with a search for lower electronic states, 11 runs (72 to 120 atoms): 120 to 320 s each on 16 vCPUs (AMD EPYC).", "optB88-vdW single point on a slab in our DFT code, with a search for lower electronic states, 11 runs (72 to 120 atoms): 48 to 115 s each on 16 vCPUs (AMD EPYC, Intel Xeon).", "RPBE single point on a slab in our DFT code, with a search for lower electronic states, 11 runs (72 to 120 atoms): 37 to 98 s each on 16 vCPUs (AMD EPYC, Intel Xeon).", "rev-vdW-DF2 force constants of an adsorbate by finite differences in our DFT code, 10 runs (76 to 120 atoms): 415 to 917 s each on 16 vCPUs (AMD EPYC)."]}